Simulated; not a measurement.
{"material": "amorphous SiO₂/largely crystalline HfO₂ with an oxide layer of 50% Rb and 50% Tb", "family": "dipole layers between amorphous silica and largely crystalline hafnia", "design": {"dopant": "Rb", "codopant": "Tb", "share": 50}, "added_cations_1e14_per_cm2": {"Rb": 3.63, "Tb": 3.63}, "method": "Learned potentials made this structure. NEP89 quenched the two films, and PET-MAD relaxed them, and then, with every mass set to 25 u, melted the middle of the stack at 5000 K, held it at 3200 K for 4.5 ps, cooled it to 1400 K in 9 ps and then to 100 K, and relaxed it. r²SCAN in our DFT code at 500 eV (PAW, Γ point, dipole correction) then relaxed it for up to 12 steps, towards 0.12 eV/Å. Atoms tagged 0 stayed where the potentials put them, and those tagged 2 moved as one body. The undoped stacks' and crystalline oxides' values were calculated beforehand in our DFT code, with the same PAW files. A threshold shift is the vacuum step of a blank, which is the same stack with a layer of HfO₂, less this stack's. The learned potential is poor for open 4f shells, so it melted Y in place of Tb, and only the DFT relaxation tells the two apart. There Tb is trivalent, with its 4f electrons held in the core, so their levels are left out of the gap.", "check_against_measurements": "This method missed its check: for six elements, differences between mean shifts were 0.32 V off, where 0.25 was allowed and predicting no change gives 0.44. That supports a large change's direction, and not its size. The other quantities are unchecked. No measured shift was compared for Rb. No measured shift was compared for Tb.", "limits": "There is no silicon channel, gate metal or fixed charge, and the layer was put at the interface by hand. The potentials have no explicit long-range electrostatics. PET-MAD's energies favour large dipoles more than r²SCAN's do, so it probably exaggerates differences between layers. The slab's free faces can set its gap. The melt's height is fixed by an assumed volume for each oxide, which the added thickness mostly repeats.", "note": "This is one small glass. Its step scatters from glass to glass by 0.6 to 1.2 V, depending on the layer, so only the mean of many is a prediction. A state's shares are as our DFT code divides it among the atoms, and another division would give other shares.", "caution": "Some of these results are doubtful; see the notes after them.", "zero_of_the_shifts": "The blank only adds HfO₂ to HfO₂, which should shift nothing, yet its vacuum step lies 0.26 ± 0.05 V from that of the stack with no layer, for an unknown cause. So the zero of these shifts is unsure by about that much, and those from the blank were mostly more negative than the measured ones.", "threshold_shift_of_all_cells_V": {"mean": -1.155, "standard_error": 0.095, "cells": 125, "mean_from_the_stack_with_no_layer": -0.887}, "r2SCAN": {"vacuum_step_hafnia_less_silica_eV": 0.492, "slab_gap_eV": 3.154, "highest_filled_state_shares": {"O": 0.95, "Si": 0.0, "Hf": 0.05, "Tb": 0.0, "Rb": 0.0}, "lowest_empty_state_shares": {"O": 0.59, "Si": 0.39, "Hf": 0.0, "Tb": 0.01, "Rb": 0.01}, "threshold_shift_V": -2.172, "largest_force_left_eV_per_angstrom": 0.069, "dopants": {"Rb": {"effective_coordination_number": 5.19, "oxygen_bond_angstrom": 2.866, "share_of_its_oxygens_on_Si": 0.71, "share_of_its_oxygens_on_Hf": 0.38}, "Tb": {"effective_coordination_number": 4.76, "oxygen_bond_angstrom": 2.256, "share_of_its_oxygens_on_Si": 0.71, "share_of_its_oxygens_on_Hf": 0.41}}, "Si_O_Si_bridges": 41, "oxygens_on_one_Si": 13, "O_O_bonds": 0}, "structure_from_the_learned_potentials": {"cell_angstrom": [10.5, 10.5, 29.0], "elements": "O O Si O O Si O Si Si O O O Si O O O O O O O O O O Si O O O O O Si Si O Si Si O O O O Si O O O O Si Si O Si Si Si O O Si Si O Si O O O Si O O O Si O Si O O Si O O O Si O O Hf O O O Hf O Hf O O O O O O Hf O O Hf O O O O O Hf O Hf O Hf O Hf O Hf Hf O Hf Hf Hf O Hf O O Hf O O Hf O Hf O Hf O O O O O O O O Hf Hf O Hf O O O O Hf O Hf O O O Tb Tb O O O Tb Rb Rb Rb O Tb O O O O Rb", "tags": "1011100100000111101111000110011001011110001000101000001011010010000110101212212112111221121111211222112222122221212121221122122111121112222112121111111111111111", "positions_angstrom": [[6.713, 7.408, 11.289], [4.267, 9.809, 8.618], [2.253, 2.293, 13.312], [9.556, 3.676, 13.712], [0.902, 2.341, 12.325], [1.011, 0.326, 6.571], [6.202, 9.382, 6.698], [7.09, 0.238, 11.762], [4.406, 6.244, 7.039], [1.91, 1.123, 5.469], [3.037, 5.492, 7.43], [6.726, 3.792, 5.01], [10.164, 8.204, 6.458], [1.159, 6.528, 9.753], [7.893, 9.634, 10.868], [1.781, 2.272, 14.842], [8.89, 3.066, 11.312], [7.624, 4.59, 7.428], [2.285, 9.53, 10.479], [5.042, 7.867, 16.501], [3.29, 3.508, 12.98], [3.049, 0.893, 12.886], [8.337, 10.475, 7.688], [10.288, 6.881, 9.0], [7.386, 8.302, 8.737], [1.92, 4.076, 9.233], [8.04, 0.448, 13.054], [5.408, 3.419, 7.292], [9.9, 5.67, 7.994], [5.275, 2.377, 15.713], [8.484, 9.851, 14.279], [10.489, 1.35, 7.276], [3.357, 1.663, 5.996], [1.598, 5.126, 10.476], [8.288, 2.269, 6.356], [0.332, 4.684, 11.416], [2.763, 5.527, 11.515], [4.544, 6.038, 13.343], [7.753, 8.085, 10.299], [9.252, 4.658, 5.506], [2.946, 2.609, 7.277], [0.332, 9.541, 5.845], [4.475, 9.57, 14.292], [2.288, 4.052, 7.605], [7.985, 3.82, 6.038], [8.599, 2.178, 8.992], [7.758, 2.72, 10.247], [4.647, 9.438, 7.077], [2.742, 9.864, 9.08], [0.233, 6.815, 5.823], [1.908, 10.267, 7.795], [6.268, 4.406, 8.281], [8.918, 1.454, 7.595], [4.84, 5.424, 5.674], [4.521, 0.426, 13.415], [10.433, 8.205, 8.072], [4.94, 0.986, 16.563], [6.683, 3.852, 9.74], [7.622, 9.087, 7.351], [9.201, 7.28, 10.182], [4.16, 0.255, 6.224], [5.475, 5.844, 8.248], [10.161, 3.438, 12.264], [4.175, 7.852, 6.83], [10.364, 5.351, 6.461], [8.543, 8.26, 6.299], [1.026, 4.237, 6.604], [3.204, 5.158, 13.092], [8.262, 0.279, 15.613], [4.233, 2.712, 5.08], [6.844, 1.56, 10.887], [5.255, 3.833, 5.695], [10.147, 4.056, 16.502], [6.784, 0.695, 23.93], [7.105, 2.48, 19.843], [6.787, 4.195, 23.94], [1.533, 0.693, 23.93], [8.226, 0.72, 20.139], [2.828, 9.436, 23.561], [0.464, 9.439, 18.322], [6.989, 5.926, 19.817], [9.554, 2.443, 22.171], [5.684, 0.682, 20.323], [0.459, 2.298, 18.368], [7.251, 8.705, 14.303], [9.225, 7.695, 23.982], [6.832, 5.942, 21.978], [4.35, 4.11, 18.624], [5.696, 4.211, 20.341], [6.829, 9.445, 21.973], [1.813, 5.821, 19.741], [0.412, 0.642, 20.338], [3.001, 4.155, 20.172], [5.694, 7.774, 20.221], [6.833, 2.451, 21.976], [8.206, 7.673, 20.222], [9.694, 4.203, 18.472], [1.581, 5.939, 21.978], [2.831, 2.439, 23.564], [6.785, 7.696, 23.931], [7.105, 9.456, 19.904], [5.689, 2.509, 18.47], [8.08, 9.442, 23.556], [4.301, 9.438, 22.171], [0.167, 0.693, 22.456], [8.081, 2.441, 23.56], [5.461, 5.896, 18.424], [8.081, 5.942, 23.563], [2.829, 5.937, 23.566], [0.166, 7.692, 22.457], [3.974, 7.689, 23.988], [4.41, 0.784, 18.666], [3.979, 4.187, 23.99], [8.337, 6.068, 18.22], [5.415, 7.689, 22.46], [2.92, 7.534, 19.677], [4.303, 5.939, 22.177], [9.671, 0.659, 18.736], [1.532, 7.689, 23.933], [0.17, 4.192, 22.461], [0.325, 6.028, 18.383], [1.869, 9.386, 19.79], [9.225, 0.689, 23.981], [9.552, 9.443, 22.165], [8.189, 4.199, 19.931], [3.973, 0.684, 23.984], [1.583, 2.449, 21.977], [5.171, 1.694, 14.17], [0.427, 4.159, 20.215], [2.784, 5.269, 17.908], [4.565, 7.857, 18.407], [5.42, 4.191, 22.464], [5.814, 9.583, 18.33], [1.812, 2.401, 19.868], [3.281, 9.552, 18.226], [4.305, 2.442, 22.177], [1.579, 9.44, 21.974], [9.228, 4.19, 23.984], [5.414, 0.689, 22.458], [0.446, 7.722, 20.338], [9.606, 7.679, 18.798], [1.536, 4.192, 23.939], [8.477, 9.398, 18.323], [9.553, 5.942, 22.174], [8.832, 2.556, 15.535], [6.096, 9.665, 16.089], [9.926, 9.265, 14.063], [6.786, 2.95, 15.706], [8.491, 2.329, 18.116], [1.989, 4.115, 16.071], [1.824, 9.858, 15.693], [6.464, 5.667, 15.822], [10.102, 6.557, 13.664], [4.286, 3.594, 16.172], [5.533, 7.909, 13.036], [5.555, 10.305, 12.202], [3.143, 2.392, 18.301], [2.929, 0.657, 20.134], [2.116, 5.407, 14.277], [0.087, 10.27, 11.623]]}, "structure_after_r2SCAN": {"cell_angstrom": [10.5, 10.5, 29.0], "elements": "O O Si O O Si O Si Si O O O Si O O O O O O O O O O Si O O O O O Si Si O Si Si O O O O Si O O O O Si Si O Si Si Si O O Si Si O Si O O O Si O O O Si O Si O O Si O O O Si O O Hf O O O Hf O Hf O O O O O O Hf O O Hf O O O O O Hf O Hf O Hf O Hf O Hf Hf O Hf Hf Hf O Hf O O Hf O O Hf O Hf O Hf O O O O O O O O Hf Hf O Hf O O O O Hf O Hf O O O Tb Tb O O O Tb Rb Rb Rb O Tb O O O O Rb", "tags": "1011100100000111101111000110011001011110001000101000001011010010000110101212212112111221121111211222112222122221212121221122122111121112222112121111111111111111", "positions_angstrom": [[6.682, 7.299, 11.185], [4.267, 9.809, 8.618], [2.275, 2.105, 13.05], [9.652, 3.496, 13.643], [0.902, 2.211, 12.095], [1.011, 0.326, 6.571], [6.202, 9.382, 6.698], [7.124, 0.146, 11.718], [4.406, 6.244, 7.039], [1.91, 1.123, 5.469], [3.037, 5.492, 7.43], [6.726, 3.792, 5.01], [10.164, 8.204, 6.458], [1.165, 6.504, 9.724], [7.947, 9.552, 10.844], [1.851, 2.017, 14.588], [8.875, 3.142, 11.259], [7.624, 4.59, 7.428], [2.273, 9.212, 10.384], [5.106, 7.606, 16.202], [3.301, 3.316, 12.688], [3.053, 0.707, 12.58], [8.337, 10.475, 7.688], [10.288, 6.881, 9.0], [7.386, 8.302, 8.737], [1.924, 4.053, 9.217], [8.065, 0.33, 13.024], [5.408, 3.419, 7.292], [9.9, 5.67, 7.994], [5.305, 2.133, 15.492], [8.558, 9.626, 14.139], [10.489, 1.35, 7.276], [3.357, 1.663, 5.996], [1.617, 5.116, 10.457], [8.288, 2.269, 6.356], [0.383, 4.649, 11.41], [2.822, 5.493, 11.448], [4.654, 5.737, 13.244], [7.754, 8.02, 10.282], [9.252, 4.658, 5.506], [2.946, 2.609, 7.277], [0.332, 9.541, 5.845], [4.439, 9.39, 14.068], [2.288, 4.052, 7.605], [7.985, 3.82, 6.038], [8.599, 2.178, 8.992], [7.746, 2.706, 10.245], [4.647, 9.438, 7.077], [2.733, 9.749, 9.053], [0.233, 6.815, 5.823], [1.908, 10.267, 7.795], [6.268, 4.406, 8.281], [8.918, 1.454, 7.595], [4.84, 5.424, 5.674], [4.5, 0.241, 13.186], [10.433, 8.205, 8.072], [4.947, 0.737, 16.31], [6.655, 3.816, 9.727], [7.622, 9.087, 7.351], [9.197, 7.23, 10.162], [4.16, 0.255, 6.224], [5.475, 5.844, 8.248], [10.205, 3.361, 12.172], [4.175, 7.852, 6.83], [10.364, 5.351, 6.461], [8.543, 8.26, 6.299], [1.026, 4.237, 6.604], [3.273, 4.946, 12.971], [8.39, -0.021, 15.521], [4.233, 2.712, 5.08], [6.902, 1.5, 10.88], [5.255, 3.833, 5.695], [10.207, 3.837, 16.284], [6.88, 0.412, 23.656], [7.188, 2.199, 19.576], [6.883, 3.911, 23.666], [1.629, 0.41, 23.656], [8.313, 0.444, 19.85], [2.924, 9.152, 23.287], [0.538, 9.152, 18.048], [7.076, 5.654, 19.557], [9.65, 2.159, 21.896], [5.777, 0.404, 20.048], [0.555, 2.0, 18.048], [7.312, 8.506, 14.105], [9.321, 7.411, 23.708], [6.928, 5.658, 21.704], [4.444, 3.848, 18.386], [5.784, 3.938, 20.064], [6.925, 9.161, 21.698], [1.908, 5.564, 19.491], [0.496, 0.365, 20.044], [3.083, 3.881, 19.916], [5.782, 7.488, 19.934], [6.929, 2.168, 21.702], [8.296, 7.388, 19.962], [9.756, 3.978, 18.243], [1.677, 5.656, 21.704], [2.927, 2.155, 23.29], [6.881, 7.413, 23.657], [7.185, 9.174, 19.64], [5.766, 2.225, 18.205], [8.176, 9.158, 23.282], [4.397, 9.154, 21.896], [0.263, 0.409, 22.182], [8.177, 2.157, 23.286], [5.57, 5.622, 18.143], [8.177, 5.658, 23.289], [2.925, 5.653, 23.291], [0.262, 7.408, 22.183], [4.07, 7.405, 23.714], [4.472, 0.512, 18.427], [4.075, 3.904, 23.716], [8.434, 5.782, 17.954], [5.511, 7.406, 22.186], [3.019, 7.271, 19.426], [4.399, 5.656, 21.903], [9.747, 0.375, 18.453], [1.628, 7.405, 23.659], [0.266, 3.909, 22.186], [0.429, 5.77, 18.11], [1.95, 9.114, 19.521], [9.321, 0.406, 23.707], [9.648, 9.16, 21.891], [8.267, 3.926, 19.684], [4.069, 0.4, 23.709], [1.679, 2.165, 21.703], [5.127, 1.515, 13.937], [0.514, 3.878, 19.929], [2.908, 5.057, 17.684], [4.633, 7.555, 18.137], [5.516, 3.908, 22.19], [5.868, 9.302, 18.08], [1.878, 2.13, 19.59], [3.353, 9.278, 17.959], [4.401, 2.158, 21.903], [1.675, 9.156, 21.7], [9.324, 3.907, 23.71], [5.51, 0.406, 22.184], [0.548, 7.447, 20.064], [9.693, 7.41, 18.548], [1.632, 3.908, 23.664], [8.544, 9.106, 18.064], [9.649, 5.658, 21.9], [8.897, 2.27, 15.398], [6.149, 9.441, 15.887], [9.984, 9.036, 13.853], [6.833, 2.648, 15.456], [8.568, 2.079, 17.845], [2.045, 3.795, 15.952], [1.916, 9.69, 15.51], [6.514, 5.36, 15.548], [10.171, 6.256, 14.119], [4.36, 3.366, 15.959], [5.516, 7.686, 12.968], [5.59, 10.161, 12.032], [3.211, 2.143, 18.029], [3.01, 0.394, 19.867], [2.205, 5.126, 14.173], [0.128, 10.108, 11.503]]}, "notes_on_the_results": {"known_limit": "Where our DFT code holds a lanthanide's 4f shell in the core, it uses pslibrary's PAW files with an added f projector. That projector was set by agreement with VASP, so a repeat in VASP isn't wholly independent. "}, "run_times": ["melt and quench of 2 cells with the learned potential PET-MAD, 64 runs (160 atoms): 2,003 to 4,885 s each on 4 vCPUs (AMD EPYC, Intel Xeon).", "r²SCAN relaxation in our DFT code, 125 runs (160 atoms): 117 to 984 s each on 16 vCPUs (AMD EPYC, Intel Xeon).", "HSE06 single point in our DFT code, 4 runs (160 atoms): 508 to 634 s each on 16 vCPUs (AMD EPYC)."]}